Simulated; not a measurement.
{"formula": "LiMnFeF6", "space_group": "P321", "property": "infrared spectrum", "method": {"name": "r²SCAN+U (U = 1.7 eV on Mn and 2.5 eV on Fe), from the harmonic vibrations at Γ and the Born charges, with those charges from Berry phases, and with the electronic permittivity in HSE06", "program": "dft", "known_error": "In our tests of r²SCAN on 200 measured infrared and Raman lines of 41 crystals, half of the frequencies were within 1.6% and nine in ten within 7%, soft ones worst, but no intensity was compared with a measurement; none of those tests was on a magnet."}, "notes": ["In our tests HSE06's electronic permittivity was 5% below the measured one in MnO, and 7 to 25% below PBEsol+U's in four oxides.", "By symmetry, the optical modes are 12A1, seen in Raman spectra alone; 14A2, seen in infrared spectra alone; and 26E, seen in both Raman and infrared spectra.", "Only a few kinds of bond are examined in naming a mode's motion, so it may also stretch others.", "The lines are at their harmonic, transverse frequencies. Stability away from Γ wasn't calculated. Intensities are areas, averaged over directions and for a mole of the formula as it's written. A relative one has the largest as 100, and is null where symmetry forbids the line. Brackets give the direction of the field that is absorbed. Only the main shares of the kinetic energy are given.", "The remaining notes are on the crystal's structure and ground state.", "In our tests on five chlorides and bromides, the gap in r²SCAN with a U was up to 1.5 eV too narrow. We have tested no fluoride, whose gap may be several eV too narrow.", "r²SCAN+U can choose the wrong magnetic order, or give one to a crystal that really has none."], "caution": "The crystal's structure or ground state is in some doubt; see the notes after the results.", "values": {"infrared_active_lines": 40, "strongest_line_cm-1": 468, "its_intensity_km_per_mol": 597, "total_intensity_km_per_mol": 2845, "highest_polar_longitudinal_frequency_cm-1": 592, "lines": [{"frequency_cm-1": 90, "symmetry": "A2 (∥ c)", "relative_intensity": 0, "raman_active": false, "kinetic_energy": "F 47%, Fe 45%", "motion": "shifts FeF₆ groups"}, {"frequency_cm-1": 94, "symmetry": "E (⊥ c)", "relative_intensity": 0, "raman_active": true, "kinetic_energy": "Mn 44%, F 32%, Fe 24%"}, {"frequency_cm-1": 101, "symmetry": "A1", "relative_intensity": null, "raman_active": true, "kinetic_energy": "F 76%, Fe 24%", "motion": "shifts FeF₆ groups"}, {"frequency_cm-1": 113, "symmetry": "E (⊥ c)", "relative_intensity": 2, "raman_active": true, "kinetic_energy": "F 86%", "motion": "turns FeF₆ groups"}, {"frequency_cm-1": 114, "symmetry": "A2 (∥ c)", "relative_intensity": 2, "raman_active": false, "kinetic_energy": "F 68%, Mn 27%", "motion": "turns FeF₆ groups"}, {"frequency_cm-1": 127, "symmetry": "E (⊥ c)", "relative_intensity": 2, "raman_active": true, "kinetic_energy": "F 64%, Fe 17%, Mn 15%"}, {"frequency_cm-1": 128, "symmetry": "E (⊥ c)", "relative_intensity": 0, "raman_active": true, "kinetic_energy": "F 76%, Fe 21%"}, {"frequency_cm-1": 133, "symmetry": "A2 (∥ c)", "relative_intensity": 3, "raman_active": false, "kinetic_energy": "Mn 49%, F 49%"}, {"frequency_cm-1": 134, "symmetry": "A1", "relative_intensity": null, "raman_active": true, "kinetic_energy": "Mn 51%, F 43%"}, {"frequency_cm-1": 152, "symmetry": "E (⊥ c)", "relative_intensity": 9, "raman_active": true, "kinetic_energy": "F 78%, Mn 20%", "motion": "turns FeF₆ groups"}, {"frequency_cm-1": 160, "symmetry": "E (⊥ c)", "relative_intensity": 0, "raman_active": true, "kinetic_energy": "Mn 50%, F 45%"}, {"frequency_cm-1": 169, "symmetry": "A2 (∥ c)", "relative_intensity": 10, "raman_active": false, "kinetic_energy": "F 72%"}, {"frequency_cm-1": 182, "symmetry": "E (⊥ c)", "relative_intensity": 6, "raman_active": true, "kinetic_energy": "F 87%", "motion": "bends FeF₆ groups"}, {"frequency_cm-1": 203, "symmetry": "A1", "relative_intensity": null, "raman_active": true, "kinetic_energy": "F 95%", "motion": "bends FeF₆ groups"}, {"frequency_cm-1": 204, "symmetry": "E (⊥ c)", "relative_intensity": 0, "raman_active": true, "kinetic_energy": "F 62%, Mn 25%"}, {"frequency_cm-1": 210, "symmetry": "A2 (∥ c)", "relative_intensity": 9, "raman_active": false, "kinetic_energy": "F 72%, Fe 27%", "motion": "bends FeF₆ groups"}, {"frequency_cm-1": 213, "symmetry": "E (⊥ c)", "relative_intensity": 3, "raman_active": true, "kinetic_energy": "F 73%, Fe 15%", "motion": "bends FeF₆ groups"}, {"frequency_cm-1": 222, "symmetry": "A1", "relative_intensity": null, "raman_active": true, "kinetic_energy": "F 69%, Fe 22%", "motion": "bends FeF₆ groups"}, {"frequency_cm-1": 222, "symmetry": "E (⊥ c)", "relative_intensity": 17, "raman_active": true, "kinetic_energy": "F 81%", "motion": "bends FeF₆ groups"}, {"frequency_cm-1": 232, "symmetry": "E (⊥ c)", "relative_intensity": 2, "raman_active": true, "kinetic_energy": "F 59%, Fe 15%", "motion": "bends FeF₆ groups"}, {"frequency_cm-1": 236, "symmetry": "A1", "relative_intensity": null, "raman_active": true, "kinetic_energy": "F 69%, Mn 16%, Fe 15%"}, {"frequency_cm-1": 238, "symmetry": "A2 (∥ c)", "relative_intensity": 5, "raman_active": false, "kinetic_energy": "F 68%, Li 18%", "motion": "bends FeF₆ groups"}, {"frequency_cm-1": 257, "symmetry": "E (⊥ c)", "relative_intensity": 52, "raman_active": true, "kinetic_energy": "F 47%, Li 40%"}, {"frequency_cm-1": 257, "symmetry": "A1", "relative_intensity": null, "raman_active": true, "kinetic_energy": "F 83%", "motion": "bends FeF₆ groups"}, {"frequency_cm-1": 258, "symmetry": "A2 (∥ c)", "relative_intensity": 0, "raman_active": false, "kinetic_energy": "F 63%, Fe 25%", "motion": "bends FeF₆ groups"}, {"frequency_cm-1": 264, "symmetry": "E (⊥ c)", "relative_intensity": 11, "raman_active": true, "kinetic_energy": "F 70%, Mn 16%"}, {"frequency_cm-1": 272, "symmetry": "E (⊥ c)", "relative_intensity": 9, "raman_active": true, "kinetic_energy": "F 82%", "motion": "bends FeF₆ groups"}, {"frequency_cm-1": 272, "symmetry": "A2 (∥ c)", "relative_intensity": 20, "raman_active": false, "kinetic_energy": "F 56%, Li 32%"}, {"frequency_cm-1": 283, "symmetry": "E (⊥ c)", "relative_intensity": 28, "raman_active": true, "kinetic_energy": "F 55%, Li 36%"}, {"frequency_cm-1": 289, "symmetry": "E (⊥ c)", "relative_intensity": 2, "raman_active": true, "kinetic_energy": "F 51%, Li 29%, Mn 19%"}, {"frequency_cm-1": 293, "symmetry": "A2 (∥ c)", "relative_intensity": 0, "raman_active": false, "kinetic_energy": "F 80%, Mn 16%", "motion": "bends FeF₆ groups"}, {"frequency_cm-1": 305, "symmetry": "A1", "relative_intensity": null, "raman_active": true, "kinetic_energy": "F 72%, Li 22%", "motion": "bends FeF₆ groups"}, {"frequency_cm-1": 307, "symmetry": "E (⊥ c)", "relative_intensity": 23, "raman_active": true, "kinetic_energy": "Li 46%, F 44%"}, {"frequency_cm-1": 329, "symmetry": "E (⊥ c)", "relative_intensity": 14, "raman_active": true, "kinetic_energy": "F 68%, Fe 20%", "motion": "bends FeF₆ groups"}, {"frequency_cm-1": 331, "symmetry": "A2 (∥ c)", "relative_intensity": 3, "raman_active": false, "kinetic_energy": "F 39%, Mn 29%, Li 28%", "motion": "stretches Mn–F"}, {"frequency_cm-1": 335, "symmetry": "A1", "relative_intensity": null, "raman_active": true, "kinetic_energy": "F 69%, Li 29%", "motion": "bends FeF₆ groups"}, {"frequency_cm-1": 354, "symmetry": "A2 (∥ c)", "relative_intensity": 16, "raman_active": false, "kinetic_energy": "Li 79%"}, {"frequency_cm-1": 368, "symmetry": "E (⊥ c)", "relative_intensity": 12, "raman_active": true, "kinetic_energy": "F 59%, Li 37%"}, {"frequency_cm-1": 375, "symmetry": "E (⊥ c)", "relative_intensity": 0, "raman_active": true, "kinetic_energy": "F 68%, Li 18%"}, {"frequency_cm-1": 381, "symmetry": "A1", "relative_intensity": null, "raman_active": true, "kinetic_energy": "F 62%, Li 22%, Mn 16%", "motion": "bends FeF₆ groups"}, {"frequency_cm-1": 395, "symmetry": "E (⊥ c)", "relative_intensity": 5, "raman_active": true, "kinetic_energy": "F 89%", "motion": "stretches Fe–F antisymmetrically"}, {"frequency_cm-1": 404, "symmetry": "E (⊥ c)", "relative_intensity": 28, "raman_active": true, "kinetic_energy": "F 92%", "motion": "stretches Fe–F antisymmetrically"}, {"frequency_cm-1": 425, "symmetry": "E (⊥ c)", "relative_intensity": 0, "raman_active": true, "kinetic_energy": "F 88%", "motion": "stretches Fe–F antisymmetrically"}, {"frequency_cm-1": 448, "symmetry": "A2 (∥ c)", "relative_intensity": 39, "raman_active": false, "kinetic_energy": "F 68%, Fe 26%", "motion": "stretches Fe–F antisymmetrically"}, {"frequency_cm-1": 455, "symmetry": "A1", "relative_intensity": null, "raman_active": true, "kinetic_energy": "F 72%, Fe 24%", "motion": "stretches Fe–F antisymmetrically"}, {"frequency_cm-1": 467, "symmetry": "A2 (∥ c)", "relative_intensity": 41, "raman_active": false, "kinetic_energy": "F 63%, Fe 31%", "motion": "stretches Fe–F antisymmetrically"}, {"frequency_cm-1": 468, "symmetry": "E (⊥ c)", "relative_intensity": 100, "raman_active": true, "kinetic_energy": "F 74%, Fe 24%", "motion": "stretches Fe–F antisymmetrically"}, {"frequency_cm-1": 510, "symmetry": "E (⊥ c)", "relative_intensity": 0, "raman_active": true, "kinetic_energy": "F 60%, Fe 37%", "motion": "stretches Fe–F antisymmetrically"}, {"frequency_cm-1": 516, "symmetry": "A1", "relative_intensity": null, "raman_active": true, "kinetic_energy": "F 97%", "motion": "stretches Fe–F symmetrically"}, {"frequency_cm-1": 539, "symmetry": "A1", "relative_intensity": null, "raman_active": true, "kinetic_energy": "F 92%", "motion": "stretches Fe–F symmetrically"}, {"frequency_cm-1": 541, "symmetry": "A2 (∥ c)", "relative_intensity": 0, "raman_active": false, "kinetic_energy": "F 91%", "motion": "stretches Fe–F symmetrically"}, {"frequency_cm-1": 547, "symmetry": "E (⊥ c)", "relative_intensity": 0, "raman_active": true, "kinetic_energy": "F 60%, Fe 31%", "motion": "stretches Fe–F antisymmetrically"}]}, "structure": {"cell": {"a": 8.715, "c": 4.721}, "sites": [["Li", "3e", 0.2959, 0, 0], ["Mn", "3f", 0.6367, 0, 0.5], ["Fe", "1b", 0, 0, 0.5], ["Fe", "2d", "1/3", "2/3", 0.9997], ["F", "6g", 0.0993, 0.8849, 0.7271], ["F", "6g", 0.1213, 0.5415, 0.7697], ["F", "6g", 0.2213, 0.7689, 0.2265]], "relaxed_in": "r²SCAN+U (U = 1.7 eV on Mn and 2.5 eV on Fe)", "starting_structure": "a calculated one from the Materials Project"}, "ground_state": {"method": "r²SCAN+U", "program": "dft", "energy_above_hull_meV_per_atom": 12, "magnetic_order": "ferrimagnetic"}, "notes_on_the_results": {"notes": ["The Born charges, as means over directions and each element's atoms, are 1.13 for Li, 2.37 for Mn, 3.37 for Fe and −1.15 for F. A line's dipole needn't follow from the mean Born charges, since their principal values run from −1.83 to −0.67 for F.", "The remaining notes are on the crystal's structure and ground state.", "The crystal lies 12 meV per atom above another structure of this formula, one from the Materials Project in space group P321 too but with its atoms arranged differently."]}, "run_times": {"this_property": ["r²SCAN+U finite-difference Γ-point phonons with their ground state (27 atoms, 45 k-points, spin-polarised): 20 min on 16 vCPUs (Intel Xeon).", "r²SCAN+U single point with Berry-phase polarisation, 28 runs (27 atoms, 96 k-points, spin-polarised): 19 to 81 s each on 16 vCPUs, summing to 24 min.", "HSE06 single point (27 atoms, 16 k-points, spin-polarised): 65 s on 16 vCPUs (Intel Xeon).", "HSE06 DFPT permittivity and Born charges with their ground state (27 atoms, 16 k-points, further k-points of its own for the field's response, spin-polarised): 6.8 min on 32 vCPUs (Intel Xeon).", "Together these used 16 vCPU-hours."]}}